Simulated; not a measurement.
{"formula": "Ti2Pd", "space_group": "I4/mmm", "property": "lattice thermal conductivity", "of": {"temperature_K": 600}, "method": {"name": "the phonons' Boltzmann equation with three-phonon, four-phonon and isotope scattering but none by electrons, and wave-like tunnelling between branches, on forces from r²SCAN", "program": "The DFT code, phono3py 4.13 and FourPhonon 1.3, with our own scripts for the force constants", "known_error": "In our test on six metals, against the lattice's part in published calculations that have the electrons' scattering, three came within 15% and three were about 2 to 4 times too high, and four carbides and nitrides that we checked for their high values were 4 to 9 times too high."}, "notes": ["The conductivity is a mean over directions, for the perfect lattice as it is at 0 K, whether or not that survives to this temperature.", "The force constants were fitted to the forces in 88 randomly displaced supercells, without the long-range forces of Born charges, which need a gap.", "In r²SCAN the crystal has no gap, or one of under 0.1 eV. Heat that electrons carry, which is most of a good metal's, is left out, and so is their scattering of phonons. In our test, InAs, InSb and black phosphorus, whose calculated gaps are under 0.1 eV, came within 13% of their measured conductivities. Cu, TiC and θ-TaN came within 15% of the lattice's part in published calculations that have that scattering, but W was 4 times as high. Al was about 2 to 3.5 times as high as published even without it.", "The strongest bonds set the cubic forces' share, which says little of a loosely held atom.", "The carriers' medians are weighted by the heat that each mode carries, and that of the free path needn't be the product of the other two. These medians follow whichever modes still carry the heat, so more scattering can raise them.", "Branches are counted from the lowest at each wavevector.", "The phonons' mesh has 6,174 wavevectors, and a listed mode's share of the heat is that of all its equivalent wavevectors together. The modes nearest Γ also stand for the longer waves that the mesh misses, so their shares, and those of the lowest frequencies, depend on the mesh.", "Tunnelling between branches is in the conductivity, and is left out of the shares of the heat and of the medians. Tunnelling isn't calculated again for any figure in grains, with one isotope or without four-phonon scattering.", "The grains' walls are taken to scatter every phonon.", "The heat capacity and the diffusivity too are the vibrations' alone.", "The supercells' electrons are smeared by 0.2 eV, which weakens any anomaly that comes from the Fermi surface.", "Wavevectors q are in the reciprocal axes of the conventional cell."], "caution": "Some of these results are doubtful; see the notes after them.", "structure": {"cell": {"a": 3.102, "c": 9.933}, "sites": [["Ti", "4e", 0, 0, 0.3359], ["Pd", "2a", 0, 0, 0]], "relaxed_in": "r²SCAN", "starting_structure": "a measured one from the Crystallography Open Database"}, "values": {"conductivity_W_per_m_K": 4.7, "conductivity_by_axis_W_per_m_K": {"a": 5.0, "b": 5.0, "c": 4.1}, "isotopically_pure_conductivity_W_per_m_K": 4.8, "conductivity_in_100_nm_grains_W_per_m_K": 3.4, "lattice_thermal_diffusivity_mm2_per_s": 1.8, "isochoric_heat_capacity_MJ_per_m3_K": 2.55, "heat_carriers": {"median_free_path_nm": 18, "median_speed_km_per_s": 2.9, "median_lifetime_ps": 6.2, "percent_of_heat_capacity_that_carries_half_the_heat": 1.1}, "frequency_below_which_heat_is_carried_cm-1": {"50%": 62, "90%": 226}, "percent_of_heat_by_frequency_cm-1": {"0 to 25": 12, "25 to 50": 27, "50 to 75": 19, "75 to 100": 10, "100 to 125": 1, "125 to 150": 2, "150 to 175": 5, "175 to 200": 4, "200 to 225": 10, "225 to 250": 6, "over 250": 5}, "percent_of_heat_by_branch": {"1": 22, "2": 20, "3": 27, "4": 6, "5": 6, "6": 10, "7 to 9": 9}, "modes_that_carry_the_most_heat": [{"branch": 3, "at": "q = (0, 0, 1/7)", "equivalent_wavevectors": 2, "frequency_cm-1": 24, "speed_km_per_s": 5.0, "lifetime_ps": 200, "percent_of_heat": 5.4}, {"branch": 3, "at": "q = (1/21, 0, 0)", "equivalent_wavevectors": 4, "frequency_cm-1": 29, "speed_km_per_s": 5.5, "lifetime_ps": 66, "percent_of_heat": 4.7}, {"branch": 3, "at": "q = (1/21, 0, 1/7)", "equivalent_wavevectors": 8, "frequency_cm-1": 41, "speed_km_per_s": 5.7, "lifetime_ps": 28, "percent_of_heat": 3.5}, {"branch": 3, "at": "q = (1/21, 1/21, 1/7)", "equivalent_wavevectors": 8, "frequency_cm-1": 51, "speed_km_per_s": 5.5, "lifetime_ps": 17, "percent_of_heat": 1.8}, {"branch": 1, "at": "q = (1/21, 0, 0)", "equivalent_wavevectors": 4, "frequency_cm-1": 16, "speed_km_per_s": 3.1, "lifetime_ps": 71, "percent_of_heat": 1.7}, {"branch": 3, "at": "q = (1/21, 1/21, 0)", "equivalent_wavevectors": 4, "frequency_cm-1": 41, "speed_km_per_s": 5.4, "lifetime_ps": 27, "percent_of_heat": 1.6}, {"branch": 2, "at": "q = (1/21, 0, 1/7)", "equivalent_wavevectors": 8, "frequency_cm-1": 23, "speed_km_per_s": 3.2, "lifetime_ps": 33, "percent_of_heat": 1.3}, {"branch": 1, "at": "q = (1/21, 1/21, 1/7)", "equivalent_wavevectors": 8, "frequency_cm-1": 22, "speed_km_per_s": 3.1, "lifetime_ps": 33, "percent_of_heat": 1.1}], "heat_capacity_weighted_anharmonic_linewidth_percent_of_frequency": 3.5, "cubic_forces_at_classical_thermal_displacements_percent_of_harmonic": 17, "four_phonon_percent_of_heat_carrying_phonons_scattering": 15, "tunnelling_percent_of_conductivity": 3}, "ground_state": {"method": "r²SCAN", "program": "dft", "energy_above_hull_meV_per_atom": 0, "magnetic_order": "none"}, "notes_on_the_results": {"notes": ["Its phonons live so long that scattering by electrons, which is left out, may well dominate. So the conductivity may be several times too high, and fall too fast with temperature.", "The conductivity would be 20% higher without four-phonon scattering, and 1% lower in the relaxation-time approximation.", "Our own correction for the longest sound waves, which phono3py's mesh samples poorly, gives 9% of the conductivity.", "A separate calculation of its harmonic spectrum, by frozen waves, found no imaginary mode at its own wavevectors."]}, "run_times": {"this_property": ["Drawing of randomly displaced supercells: 1 s on 4 vCPUs (AMD EPYC).", "r²SCAN single point, 92 runs: from 9 s (18 atoms, 60 k-points) to 57 s (27 atoms, 60 k-points) on 16 vCPUs, summing to 37 min.", "phono3py and FourPhonon, phonon Boltzmann transport with three-phonon scattering and randomly sampled four-phonon processes, after a fit of force constants to given forces (3 atoms, 6,174 three-phonon q-points): 5.5 min on 16 vCPUs (AMD EPYC).", "Together these used 11 vCPU-hours."]}}